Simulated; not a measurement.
{"formula": "BeSiN2", "space_group": "I-42d", "property": "point defect", "of": {"defect": "interstitial H"}, "method": {"name": "HSE06 supercell at one k-point, with the atoms held where r²SCAN left them after a search in PBEsol, and corrected for its size", "program": "VASP 6.6.1, with our DFT code for the band gap and the permittivities, and pydefect 0.10.1 for the correction", "known_error": "Hydrogen's levels were 0.09 eV from measured ones on average in eight semiconductors, though in wide gaps it came out deep where a shallow state is also seen."}, "notes": ["Charges from +1 to −1 were calculated, in a supercell of 96 atoms whose images lie 9.5 Å apart. There, at one mean-value k-point, away from Γ, VASP relaxed ten defect structures with PBEsol, and then, with r²SCAN, the best at each charge that the defect held. A relaxation stops, often at its first step in the second functional, once it is predicted to gain under 4 meV more in the first or 8 meV in the second, and that gain is counted. One that runs out of steps may have up to 50 meV left. The size correction (after Kumagai and Oba) uses a static permittivity of 8.2 to 8.4 by axis.", "Only its likeliest places were calculated, so a lower one may have been missed. Only the nearest neighbours are listed, so longer bonds may be left out.", "The remaining notes are on the crystal's structure and ground state.", "The gap in r²SCAN is typically 20 to 30% too narrow, by our tests."], "caution": "Some of these results are doubtful; see the notes after them.", "values": {"host_band_gap_eV": 4.87, "stable_charges": [1, -1], "transition_levels": [{"charges": "+1/-1", "above_valence_band_eV": 3.71, "below_conduction_band_eV": 1.16}]}, "structure": {"cell": {"a": 4.051, "c": 8.116}, "sites": [["Be", "4a", 0, 0, 0], ["Si", "4b", 0, 0, 0.5], ["N", "8d", 0.2558, 0.25, 0.125]], "relaxed_in": "r²SCAN", "starting_structure": "a calculated one from the Alexandria database"}, "ground_state": {"method": "r²SCAN", "program": "our DFT code", "energy_above_hull_meV_per_atom": 0, "magnetic_order": "none"}, "notes_on_the_results": {"notes": ["VASP then ran HSE06 on four of the defect's structures and on the perfect cell, with the atoms held. Those are the states that were stable in r²SCAN or might become so, and the hybrid hasn't tested any other charge. The valence-band top is the perfect cell's highest level, moved by r²SCAN's step from its k-point to the true top, and the gap of 4.9 eV is HSE06's by our DFT code.", "As the Fermi level rises through the gap, the defect's charge goes from +1 to −1. (+1/−1) lies 3.71 eV above the valence-band top and 1.16 eV below the conduction-band bottom. It takes more than one electron at once (negative U), and there the charge 0 lies 1.03 eV higher.", "Counting from the valence-band top, the study from r²SCAN's energies, in the same gap, has (+1/−1) at 3.75 eV.", "At a charge of +1, it has 1 N at 1.04 Å. At a charge of −1, it has 2 Si at 1.61 Å and 2 Be at 1.71 Å.", "HSE06 often makes so wide a gap too narrow, by a few tenths of an eV or, in the widest, by over 2 eV, so levels may lie further from one edge or both than is given, and one just inside the true gap may be missed.", "Another form of this crystal is 2 meV per atom lower, so this one may be unstable to a distortion that this supercell can't hold."]}, "run_times": {"this_property": ["Our DFT code, r²SCAN single point (8 atoms, 128 k-points): 5 s on 4 vCPUs (Intel Xeon).", "Our DFT code, HSE06 single point with band energies (8 atoms, 75 k-points, bands at 1 k-point): 8 s on 16 vCPUs (Intel Xeon).", "Our DFT code, r²SCAN single point with band energies (8 atoms, 245 k-points, bands at 4 k-points): 5 s on 4 vCPUs (Intel Xeon).", "Our DFT code, r²SCAN DFPT Γ-point phonons, permittivity and Born charges with their ground state (8 atoms, 128 k-points, further k-points of its own for the field's response): 17 s on 4 vCPUs (AMD EPYC).", "pydefect, finite-size charge corrections, 15 runs: 1 to 3 s each on 4 vCPUs, summing to 33 s.", "Its runs, timed or not, include those on the perfect crystal, and the semilocal search for the defect's structures."]}}